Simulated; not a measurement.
{"formula": "Y4Cu2AgAl", "space_group": "R-3m", "property": "electric field gradients and quadrupole couplings", "method": {"name": "r²SCAN", "program": "dft", "known_error": "In our tests on 74 crystals, 83 quadrupole couplings of various elements lay typically 10% from the measured ones, and within 25% four times in five, though small ones can be far off."}, "notes": ["The gradients are for atoms at rest. Vzz is the tensor's principal value of largest size. A coupling is the size of eQVzz/h, for the isotope's tabulated quadrupole moment Q (Stone, IAEA, INDC(NDS)-0833, 2021). A site's number counts its element's sites in the structure's order."], "caution": "Some of these results are doubtful; see the notes after them.", "structure": {"cell": {"a": 5.012, "c": 24.726}, "sites": [["Y", "6c", 0, 0, 0.1239], ["Y", "6c", 0, 0, 0.3747], ["Cu", "6c", 0, 0, 0.2446], ["Ag", "3a", 0, 0, 0], ["Al", "3b", 0, 0, 0.5]], "relaxed_in": "r²SCAN", "starting_structure": "a calculated one from the Alexandria database"}, "values": {"sites": {"Y1": {"Vzz_1e21_V_per_m2": 0.89, "asymmetry": 0.0}, "Y2": {"Vzz_1e21_V_per_m2": -1.29, "asymmetry": 0.0}, "Cu": {"Vzz_1e21_V_per_m2": 0.14, "asymmetry": 0.0, "Vzz_axis": "along c (towards a neighbouring Y)", "isotope": "63Cu", "quadrupole_coupling_size_MHz": 0.77, "highest_NQR_line_MHz": 0.385}, "Ag": {"Vzz_1e21_V_per_m2": 0.03}, "Al": {"Vzz_1e21_V_per_m2": -0.54, "asymmetry": 0.0, "isotope": "27Al", "quadrupole_coupling_size_MHz": 1.91, "highest_NQR_line_MHz": 0.572}}}, "ground_state": {"method": "r²SCAN", "program": "dft", "energy_above_hull_meV_per_atom": 42, "magnetic_order": "none"}, "notes_on_the_results": {"notes": ["At Cu, a coarser mesh of k-points changes the gradient by 7%.", "By Löwdin's projections, Cu's d orbitals hold 9.71 electrons, and dxy + dx²−y² − (dxz + dyz)/2 − dz² is 0.00, with z along the axis of Vzz. These counts move charge from anions to cations, so they compare only between sites with like neighbours, and to about 0.03 electron. A positive imbalance makes Vzz more positive, but uneven p orbitals, which aren't counted, often outweigh it.", "At Y1, Y2, Ag and Al, a coarser mesh of k-points may change the gradient by up to a quarter, or by 0.04 × 10²¹ V/m² where it is small.", "At Ag the asymmetry comes out as 0.00. Only Vzz is given as a value, and it shows only that the gradient is near zero, since in a metal so small a one may be mostly the k-mesh's noise."]}, "run_times": {"this_property": ["r²SCAN single point with electric field gradients, 2 runs (8 atoms): 11 s (1,323 k-points) and 17 s (2,048 k-points) on 16 vCPUs (AMD EPYC).", "r²SCAN single point (8 atoms, 500 k-points): 19 s on 4 vCPUs (AMD EPYC).", "Together these used 8.7 vCPU-minutes."]}}